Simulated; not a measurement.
{"formula": "CuRuO3", "space_group": "Im-3", "property": "optical response and colour of a metal", "method": {"name": "r²SCAN+U (U = 3 eV on Cu)", "program": "dft", "known_error": "In our tests on 21 metals, its reflectance near 633 nm missed the measured one by 4 percentage points in the median, but by 19 to 28 in copper, TiN and AuAl₂, and in an earlier test by 38 in VN."}, "notes": ["The spectrum is that of independent particles, without local fields or spin–orbit coupling. The free electrons' damping isn't calculated, but taken as 0.1 eV. The transitions between bands are smeared by 0.1 eV, and their lifetimes, which would smooth peaks and dips, are left out.", "A reflectance is a flat surface's at normal incidence, and the colour is that of its mirror reflection in daylight. They and ε are means over polarisations. The film is free-standing and has that mean ε, and the sunlight is AM1.5G. The sphere is far smaller than the wavelength, and a value for a range is a mean over photon energy.", "r²SCAN+U puts the filled d bands of Cu too high, so any transitions from them begin too low, in a true metal by some tenths of an eV. These are the figures of the magnetic order that is given, and can change much with that order. The plasma energy and colour can be far off if the moments are false.", "The lowest plasmon is taken as the first energy at which ε₁ rises through zero with an ε₂ under 2, or under 5 if that zero is sharp. The strongest peak of energy loss can lie far higher.", "The remaining notes are on the crystal's structure and ground state.", "r²SCAN+U can choose the wrong magnetic order, or give one to a crystal that really has none."], "caution": "The crystal's structure or ground state is in some doubt; see the notes after the results.", "values": {"unscreened_plasma_energy_of_free_electrons_eV": 2.71, "lowest_plasmon_eV": 1.11, "interband_onset_eV": null, "width_of_clear_window_above_plasmon_eV": 0.0, "reflectance_percent": {"450 nm": 31, "550 nm": 27, "633 nm": 27, "650 nm": 27}, "permittivity_at_633_nm": {"ε1": 5.4, "ε2": 5.8}, "interband_ε2": {"0.5 eV": 28, "0.75 eV": 7.8, "1 eV": 2.2, "1.25 eV": 2.8, "1.5 eV": 4.4, "2 eV": 5.7, "3 eV": 5.6, "5 eV": 6.5}, "colour_CIELAB": {"L*": 60, "a*": 0, "b*": -4, "C*": 4}, "sunlight_absorbed_by_an_opaque_piece_percent": 66, "daylight_through_a_10_nm_film_percent": 54, "absorption_of_a_small_sphere_in_water_um2_per_um3": {"400 to 700 nm": 14, "700 to 1350 nm": 12}, "mean_interband_ε2_from_800_to_2500_nm": 6.7}, "structure": {"cell": {"a": 7.389}, "sites": [["Cu", "2a", 0, 0, 0], ["Cu", "6b", 0, 0.5, 0.5], ["Ru", "8c", 0.25, 0.25, 0.25], ["O", "24g", 0, 0.1769, 0.3094]], "relaxed_in": "r²SCAN+U (U = 3 eV on Cu)", "starting_structure": "a calculated one from the Open Quantum Materials Database"}, "ground_state": {"method": "r²SCAN+U", "program": "dft", "energy_above_hull_meV_per_atom": 89, "magnetic_order": "ferrimagnetic"}, "notes_on_the_results": {"notes": ["With the transitions between bands, the lowest plasmon lies at 1.11 eV, where the mean ε₁ rises through zero and ε₂, with the free electrons' part, is 2.3. With such a loss a zero counts only if its width is under a fifth of its energy, and this one's width is 0.15 eV, which depends on the assumed damping.", "Up to 8 eV, the mean ε₂ of the transitions between bands has a local peak of 7.8 at 2.7 eV. It is already over 1 at 0.3 eV, the lowest energy that is looked at, so no onset is given. It is over 1 at the plasmon, so no clear window, in which it would stay under 1, opens there.", "Between 0.5 and 5 eV, a small sphere of it in water absorbs with its most prominent peak at 1.02 eV, where its cross-section for each volume is 40 μm² per μm³ and ε is −3.3 + 2.7i. The sphere's plasmon needs ε₁ near −3.5 and a small ε₂.", "The remaining notes are on the crystal's structure and ground state.", "The crystal comes out as a metal with its U, which suits insulators: a U favours moments, and an order of charges or orbitals that would open a gap can be missed.", "The ground state leaves out spin–orbit coupling, which is strong on Ru, and can change or remove the moments, and with them the order and any gap."]}, "run_times": {"this_property": ["r²SCAN+U single point with independent-particle optics (20 atoms, 8×8×8 k-mesh, 198 bands, k·p interpolation between the k-points, spin-polarised): 59 s on 16 vCPUs (AMD EPYC)."]}}